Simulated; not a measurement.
{"title": "Ligand's substitution by a radical, on β-Si₃N₄(0001) with 6.0 NH₂ and 6.0 NH per nm²: first SiH(NMe₂)₃ binds at N–H and loses NMe₂ as HNMe₂; and in this step the radical NH₂ replaces the grafted group's NMe₂, which leaves as a radical", "sort": "ligand's substitution by a radical", "process": "Steps of this sort occur in a plasma's half-cycle of atomic layer deposition. These molecules and this surface are one of many combinations that were calculated for comparison, and need not be a working process.", "equation": "N–SiH(NMe₂)₂* + NH₂ → N–SiH(NH₂)(NMe₂)* + NMe₂", "notation": "A star marks what is bound to the surface. The atoms before a grafted atom count the surface's hydrogens that its ligands have taken, and it may be bonded to more. NMe₂ is dimethylamido.", "surface": "β-Si₃N₄(0001) with 6.0 NH₂ and 6.0 NH per nm², carrying the product of N–H* + SiH(NMe₂)₃ → N–SiH(NMe₂)₂* + HNMe₂. Its Si atom is bonded to one NH of the face's own", "molecules": ["SiH(NMe₂)₃, tris(dimethylamino)silane (3DMAS)", "NH₂, amino radical"], "series": [{"series": "on β-Si₃N₄(0001) with 6.0 NH₂ and 6.0 NH per nm²: first SiHL₃ binds at N–H and loses L as HL; and in this step the radical NH₂ replaces the grafted group's L, which leaves as a radical", "what_changes": "the ligand L", "here": "NMe₂"}, {"series": "on β-Si₃N₄(0001) with 6.0 NH₂ and 6.0 NH per nm²: first SiH(NMe₂)₃ binds at N–H and loses NMe₂ as HNMe₂; and in this step the radical NH₂ replaces the grafted group's L, which leaves as a radical", "what_changes": "which ligand L reacts", "here": "NMe₂"}, {"series": "on β-Si₃N₄(0001) with 6.0 NH₂ and 6.0 NH per nm²: first SiH(NMe₂)₃ binds at N–H and loses NMe₂ as HNMe₂; and in this step the radical R replaces the grafted group's NMe₂, which leaves as a radical", "what_changes": "the radical R", "here": "NH₂"}], "method": {"slab": "The slab was cut from the bulk crystal, with five atomic planes. Its lowest layers are held at the bulk's places, and their cut bonds are capped with H. Its top was annealed with the learned potential PET-MAD-S 1.6, and r²SCAN+rVV10 then chose among several forms. The cell has r²SCAN+rVV10's own lattice constants. The crystal's own narrow channels run straight through the slab, to its held back. For this record DFT relaxed all but the 60 held atoms of the slab's 178 (Si₄₆C₄H₅₇N₇₁), in a periodic cell of 13.16 by 13.16 Å at 120° (1.50 nm²) that is 25 Å high.", "dft": "Plane-wave PAW DFT in our DFT code, with a cutoff of 510 eV (around which the plane waves fade out), the Γ point alone, Gaussian smearing of 0.01 eV and a dipole correction. Each gas is one molecule in a box, at the same cutoff. Structures were converged on r²SCAN+rVV10's own forces, to 0.03 eV/Å unless a doubt says otherwise, by our optimiser, in which a learned potential only chooses the next point. Each energy is then a single point with a search for lower electronic states, magnetic ones included. The values in HSE06-D3(BJ), rev-vdW-DF2 and RPBE are such single points on r²SCAN+rVV10's structures, and not those methods' own minima or saddles. RPBE has no dispersion term, so can put a state that dispersion binds, as it does a large adsorbed molecule, far too high.", "search": "Paths were searched with the potential PET-MAD (PET-MAD-S 1.6, learned from r²SCAN without spin), with D3(BJ) added. From 2 choices of reacting atoms it relaxed 224 poses with the bonds half made, tried to climb from 34 of them to saddles, and drove the bonds from 20 other starts, and found 23 paths, repeats included. 2 of the lowest paths were then tried in DFT. Each saddle has a negative curvature in DFT, and was followed down on both sides. A lower path, or another reaction altogether, may exist. Any barrier between the gas and the path's start wasn't searched for in DFT.", "clusters": "A value “on a cluster” is the slab's in HSE06-D3(BJ), plus the named method's less HSE06-D3(BJ)'s on C2H13N4Si, which is cut from each structure around the reacting atoms, with H on its 3 cut bonds. A gas is its own cluster. Those runs are our DFT code's, all-electron and scalar-relativistic, with the functionals in x2c-TZVPPall with added diffuse functions, and with no counterpoise correction. CCSD(T) is on restricted Hartree–Fock orbitals, with a frozen core and frozen natural orbitals, in x2c-TZVPPall, and MP2 adds the step to x2c-QZVPPall with diffuse functions, without extrapolating. Whatever the cluster leaves out, such as most of a molecule's binding by dispersion, stays the hybrid's. As a test of the cut, the change from r²SCAN+rVV10 to HSE06-D3(BJ) in the reaction energy differs by 0.01 eV between cluster and slab, or 2% of that value.", "zero_point_terms": "They are harmonic, from the vibrations of 17 atoms at and around the reacting bonds, with all the others held. Each is for r²SCAN+rVV10's own states, and needn't suit a method whose value is between others.", "warnings": "The optimiser's points go through the program's interface for dynamics, which can warn of a trajectory's energy whenever the search jumps to an unrelated structure. A real change of electronic state at a given structure shows against its single point, and is then listed as a doubt."}, "known_errors": ["This sort of step hasn't been checked against measurements. Where 17 of our saddles' energies from the gas were set against experiments, mostly for small molecules on silicon and metals, r²SCAN+rVV10 was off by 0.38 eV on average (70% of their mean size), and too low in 16. On the same structures the error was 0.30 eV (55%) in rev-vdW-DF2, 0.28 eV (51%) in RPBE.", "In 97 random steps of this kind, searched with one potential, a second search with twice the tries found a path more than 0.1 eV lower, or one with no barrier, in 16, where barriers averaged 0.9 eV. Three slower ones hadn't ended, and neither search can find a mechanism that wasn't among its routes.", "On our structures, mostly of non-metals, VASP's single points repeated 133 of r²SCAN+rVV10's barriers to 0.008 eV on average (1% of their mean size), and 159 reaction energies to 0.012 eV (1%). A finer k-mesh moved such values by under 0.01 eV on average (under 1%), and by 0.17 eV at most.", "Energies are electronic ones, extrapolated to no smearing, with no zero-point, thermal or entropy terms and no spin–orbit coupling. They hold for this slab and coverage, and the slab's size wasn't varied for this case."], "doubts": ["Some of these results are doubtful; see the notes after them."], "reacting_bonds": {"site_and_mechanism": "at the grafted Si", "bonds_to_form": ["Si159–N179"], "bonds_to_break": ["Si159–N171"]}, "outcome": "Two saddles were found on the path.", "values": [{"quantity": "barrier", "definition": "The energy of saddle 1 less that of the adsorbed complex. It's the path's largest rise from a minimum to a later saddle. The path itself starts 0.39 eV above the latter, and no barrier between those two was calculated.", "eV": null, "withheld_because": ["The barrier's saddle only leads to a minimum that has an earlier one's bonding, but for which of some like atoms is which, so the step probably needn't cross it."]}, {"quantity": "saddle's energy from the gas", "definition": "The energy of saddle 1 less that of the reactants apart. It's negative where the saddle lies below the gas's level.", "eV": null, "withheld_because": ["The barrier's saddle only leads to a minimum that has an earlier one's bonding, but for which of some like atoms is which, so the step probably needn't cross it."]}, {"quantity": "reverse barrier", "definition": "The energy of saddle 1 less that of the path's end. It's the largest such rise on the way back from the path's end.", "eV": null, "withheld_because": ["The barrier's saddle only leads to a minimum that has an earlier one's bonding, but for which of some like atoms is which, so the step probably needn't cross it."]}, {"quantity": "adsorption energy, with the surface already a radical", "definition": "The energy of the adsorbed complex less that of the reactants apart. In that state the surface already has unpaired spins, so the gas isn't merely adsorbed. Only places near the reacting sites were searched.", "eV": {"r²SCAN+rVV10": -0.64, "CCSD(T) on a cluster": -0.24, "HSE06-D3(BJ)": -0.41, "rev-vdW-DF2": -0.71, "RPBE": -0.1, "ωB97M-V on a cluster": -0.31}, "agreement": "The slab's 3 methods with dispersion agree on the sign, and span 0.30 eV, or 47% of r²SCAN+rVV10's value. RPBE, without dispersion, has the same sign as r²SCAN+rVV10.", "zero_point_term_to_add_eV": {"r²SCAN+rVV10": 0.18}}, {"quantity": "reaction energy", "definition": "The energy of the products apart less that of the reactants apart. It's negative where the step releases energy. The surface after was relaxed from this path's end, and may not be in its lowest form.", "eV": {"r²SCAN+rVV10": -0.6, "CCSD(T) on a cluster": -0.49, "HSE06-D3(BJ)": -0.57, "rev-vdW-DF2": -0.63, "RPBE": -1.02, "ωB97M-V on a cluster": -0.55}, "agreement": "The slab's 3 methods with dispersion agree on the sign, and span 0.06 eV, or 10% of r²SCAN+rVV10's value. RPBE, without dispersion, has the same sign as r²SCAN+rVV10.", "zero_point_term_to_add_eV": {"r²SCAN+rVV10": 0.05}}, {"quantity": "reaction energy before anything leaves", "definition": "The energy of the path's end less that of the reactants apart.", "eV": {"r²SCAN+rVV10": -1.01, "CCSD(T) on a cluster": -0.88, "HSE06-D3(BJ)": -0.98, "rev-vdW-DF2": -1.02, "RPBE": -0.96, "ωB97M-V on a cluster": -0.95}, "agreement": "The slab's 3 methods with dispersion agree on the sign, and span 0.04 eV, or 4% of r²SCAN+rVV10's value. RPBE, without dispersion, has the same sign as r²SCAN+rVV10.", "zero_point_term_to_add_eV": {"r²SCAN+rVV10": 0.08}}, {"quantity": "desorption energy of what leaves", "definition": "The energy of the products apart less that of the path's end. It includes the surface's relaxation afterwards, and no barrier to it was searched for.", "eV": {"r²SCAN+rVV10": 0.41, "CCSD(T) on a cluster": 0.4, "HSE06-D3(BJ)": 0.41, "rev-vdW-DF2": 0.39, "RPBE": -0.06, "ωB97M-V on a cluster": 0.4}, "agreement": "The slab's 3 methods with dispersion agree on the sign, and span 0.02 eV, or 5% of r²SCAN+rVV10's value. RPBE, without dispersion, has the opposite sign to r²SCAN+rVV10.", "zero_point_term_to_add_eV": {"r²SCAN+rVV10": -0.03}}], "notes": ["Where two minima follow each other on the path, the saddle between them wasn't located. They can differ in conformation or in bonding.", "A separate search over sites and conformers found no product of this equation alone that lies more than 0.05 eV below this path's.", "No rate is given, since the barrier or the vibrations that were calculated don't support one."], "states": {"about": "All of these are r²SCAN+rVV10's, unless a key names another method. An atom's number is its place in the cell, and a bonded neighbour is any atom within about 1.3 times the sum of the covalent radii, which at a saddle can be a mere contact. Energies count from the surface before the step, with any arriving gas far away. An imaginary wavenumber is from DFT's curvature along a direction that the optimiser's model gave, so its size is a lower limit. Stiff vibrations are the harmonic ones above 1300 cm⁻¹, of the atoms around the reacting bonds alone. Atoms' moments are Hirshfeld's. A slab's gap and edges are those of the whole thin slab at its k-points, surface states and underside included, so they aren't the material's own. Where a molecule has no bound empty level, its LUMO is a state of its box. The dipole is the whole cell's, and is positive where its positive end is on top.", "in_order": [{"state": "the surface before the step", "is": "a minimum", "lengths_Å": {"Si159–N171": 1.72}, "bonded_neighbours_Å": {"Si159": "H160 1.49, N133 1.71, N171 1.72, N162 1.72", "N171": "C170 1.45, C172 1.45, Si159 1.72"}, "bader_charges_e": {"Si159": 3.12, "N171": -1.53}, "gap_eV": {"r²SCAN+rVV10": 3.73, "HSE06-D3(BJ)": 4.22}, "band_edges_from_the_vacuum_eV": {"r²SCAN+rVV10": {"highest_filled": -4.39, "lowest_empty": -0.66}, "HSE06-D3(BJ)": {"highest_filled": -4.98, "lowest_empty": -0.77}}, "dipole_e_Å": 0.64}, {"state": "the arriving gas", "is": "a molecule of NH₂", "stiff_vibrations_per_cm": [1533, 3361, 3453], "bonded_neighbours_Å": {"N179": "H180 1.03, H181 1.03"}, "bader_charges_e": {"N179": -0.67}, "moments_muB": {"molecule": 1.0, "N179": 0.9}, "homo_lumo_gap_eV": {"r²SCAN+rVV10": 3.94, "HSE06-D3(BJ)": 5.17}}, {"state": "the adsorbed complex", "is": "a minimum off the path, the lowest that was found with the gas whole, which may lie at another site", "energy_eV": -0.64, "lengths_Å": {"N179–Si159": 1.73, "H180–Si159": 2.38}, "bonded_neighbours_Å": {"Si159": "H160 1.54, N179 1.73, N133 1.74, N162 1.81, N171 2.00", "N179": "H181 1.01, H180 1.01, Si159 1.73", "H180": "N179 1.01"}, "bader_charges_e": {"Si159": 3.17, "N179": -1.54, "H180": 0.39, "sum over the atoms from the gas": -0.79}, "moments_muB": {"cell": 1.0, "N171": 0.47, "N162": 0.26}, "gap_eV": {"r²SCAN+rVV10": 0.85, "HSE06-D3(BJ)": 1.73}, "dipole_e_Å": 0.91}, {"state": "the path's start", "is": "a minimum", "energy_eV": -0.25, "lengths_Å": {"Si159–N179": 3.15, "Si159–N171": 1.75}}, {"state": "saddle 1", "is": "a saddle", "energy_eV": -0.13, "lengths_Å": {"Si159–N179": 2.35, "Si159–N171": 1.78}, "angles_deg": {"N171–Si159–N179": 69}, "imaginary_wavenumber_per_cm": 173, "bonded_neighbours_Å": {"Si159": "H160 1.48, N133 1.72, N162 1.75, N171 1.78, N179 2.35", "N171": "C170 1.44, C172 1.44, Si159 1.78", "N179": "H181 1.02, H180 1.02, Si159 2.35"}, "bader_charges_e": {"Si159": 3.12, "N171": -1.37, "N179": -0.92}, "moments_muB": {"cell": 1.0, "N179": 0.55, "N171": 0.29}, "gap_eV": {"r²SCAN+rVV10": 1.42, "HSE06-D3(BJ)": 2.36}, "dipole_e_Å": 0.87}, {"state": "intermediate 1", "is": "a minimum", "energy_eV": -0.51, "lengths_Å": {"Si159–N179": 1.77, "Si159–N171": 2.12}}, {"state": "intermediate 2", "is": "a minimum", "energy_eV": -0.5, "lengths_Å": {"Si159–N179": 1.76, "Si159–N171": 2.14}}, {"state": "saddle 2", "is": "a saddle", "energy_eV": -0.48, "lengths_Å": {"Si159–N179": 1.75, "Si159–N171": 2.5}, "angles_deg": {"N171–Si159–N179": 76}, "imaginary_wavenumber_per_cm": 54, "bonded_neighbours_Å": {"Si159": "H160 1.49, N133 1.73, N162 1.74, N179 1.75", "N171": "C170 1.43, C172 1.43", "N179": "H181 1.01, H180 1.01, Si159 1.75"}, "bader_charges_e": {"Si159": 3.14, "N171": -0.86, "N179": -1.52}, "moments_muB": {"cell": 1.0, "N171": 0.7}, "gap_eV": {"r²SCAN+rVV10": 1.01, "HSE06-D3(BJ)": 2.01}, "dipole_e_Å": 0.93}, {"state": "the path's end", "is": "a minimum", "energy_eV": -1.01, "lengths_Å": {"Si159–N179": 1.72, "Si159–N171": 5.1}, "bonded_neighbours_Å": {"Si159": "H160 1.49, N133 1.70, N179 1.72, N162 1.73", "N171": "C172 1.43, C170 1.43", "N179": "H180 1.01, H181 1.01, Si159 1.72"}, "bader_charges_e": {"Si159": 3.13, "N171": -0.82, "N179": -1.57}, "moments_muB": {"cell": 1.0, "N171": 0.72}, "gap_eV": {"r²SCAN+rVV10": 1.03, "HSE06-D3(BJ)": 2.01}, "dipole_e_Å": 0.94}, {"state": "the surface after the step", "is": "a minimum", "lengths_Å": {"Si159–N179": 1.71}, "stiff_vibrations_per_cm": [1577, 2171, 3344, 3560, 3660], "bonded_neighbours_Å": {"Si159": "H160 1.49, N133 1.71, N179 1.71, N162 1.72", "N179": "H180 1.01, H181 1.01, Si159 1.71"}, "bader_charges_e": {"Si159": 3.13, "N179": -1.57}, "gap_eV": {"r²SCAN+rVV10": 3.79, "HSE06-D3(BJ)": 4.28}, "band_edges_from_the_vacuum_eV": {"r²SCAN+rVV10": {"highest_filled": -4.42, "lowest_empty": -0.63}, "HSE06-D3(BJ)": {"highest_filled": -5.02, "lowest_empty": -0.73}}, "dipole_e_Å": 0.62}, {"state": "the leaving gas", "is": "a molecule of C₂H₆N", "bonded_neighbours_Å": {"N171": "C172 1.43, C170 1.43"}, "bader_charges_e": {"N171": -0.78}, "moments_muB": {"molecule": 1.0, "N171": 0.74}, "homo_lumo_gap_eV": {"r²SCAN+rVV10": 3.26, "HSE06-D3(BJ)": 4.39}}]}, "structures": {"about": "Positions in Å of the reacting groups and the atoms that hold them, with the vacuum along +z. The slab is periodic in its plane, so two bonded atoms may be printed a cell apart. The minima and saddles are r²SCAN+rVV10's.", "the path's start": "N133 1.99 8.94 14.45; Si159 1.76 9.43 16.07; H160 1.97 10.89 16.22; N162 0.21 9.18 16.78; C170 3.67 7.39 16.49; N171 2.87 8.47 17.02; C172 2.71 8.41 18.46; H173 3.92 7.57 15.44; H174 3.14 6.42 16.56; H175 4.61 7.28 17.04; H176 3.69 8.46 18.96; H177 2.10 9.24 18.81; H178 2.23 7.47 18.77; N179 4.72 10.28 16.73; H180 4.34 10.68 17.59; H181 5.26 9.48 17.06", "saddle 1": "N133 1.99 8.95 14.46; Si159 1.79 9.45 16.09; H160 1.72 10.92 16.27; N162 0.21 9.11 16.75; C170 3.60 7.27 16.53; N171 2.73 8.29 17.06; C172 2.59 8.24 18.50; H173 3.80 7.45 15.47; H174 3.13 6.28 16.61; H175 4.55 7.23 17.07; H176 3.56 8.38 19.00; H177 1.89 9.01 18.84; H178 2.20 7.26 18.81; N179 4.02 10.16 16.36; H180 4.10 10.55 17.30; H181 4.79 9.49 16.29", "saddle 2": "N133 1.99 8.97 14.50; Si159 1.67 9.60 16.08; H160 0.86 10.83 15.89; N162 0.51 8.68 17.00; C170 4.48 7.62 16.21; N171 3.20 7.75 16.82; C172 3.18 7.34 18.20; H173 4.39 7.65 15.13; H174 5.01 6.71 16.52; H175 5.11 8.47 16.51; H176 4.08 7.66 18.73; H177 2.29 7.74 18.69; H178 3.15 6.25 18.25; N179 2.98 10.43 16.87; H180 2.71 11.30 17.32; H181 3.72 9.99 17.40", "the path's end": "N133 2.01 8.92 14.41; Si159 2.28 9.29 16.05; H160 2.44 10.77 16.19; N162 1.03 8.93 17.18; C170 3.03 4.82 17.91; N171 2.13 4.27 16.94; C172 1.06 3.52 17.54; H173 3.67 5.58 17.45; H174 3.66 4.02 18.31; H175 2.50 5.26 18.77; H176 0.48 4.15 18.23; H177 0.40 3.12 16.78; H178 1.46 2.69 18.14; N179 3.63 8.32 16.52; H180 3.98 8.36 17.46; H181 4.36 8.13 15.85"}, "notes_on_the_results": {"doubts": ["In the adsorbed complex the surface's own atoms have moments of 1.0 μB in all, where they had almost none. So an electron has already passed, or a bond has opened, and any value that counts from that state isn't from the unreacted gas.", "One of the potential's lowest adsorbed complexes reacted as DFT relaxed it, by this step or another, so there may be a way with no barrier, or a deeper well before the saddle."]}, "run_times": ["search for the lowest product with the learned potential PET-MAD and D3(BJ), 2 runs (181 to 188 atoms): 751 to 932 s each on 16 vCPUs (AMD EPYC, Intel Xeon).", "first guesses at the step's saddles with the learned potential PET-MAD and D3(BJ) (188 atoms): 874 s on 16 vCPUs (AMD EPYC).", "relaxations with a learned potential, and not DFT (178 atoms): 65 s on one shared H100.", "checks of the proposed structures with the learned potential PET-MAD and D3(BJ) (188 atoms): 111 s on 8 vCPUs (AMD EPYC).", "r²SCAN+rVV10 relaxation in our DFT code, with the learned potential PET-MAD choosing the steps, 13 runs (159 to 181 atoms): 33 to 1,056 s each on 16 vCPUs (AMD EPYC, Intel Xeon).", "r²SCAN+rVV10 single point in our DFT code, with a search for lower electronic states, 19 runs (159 to 181 atoms): 46 to 536 s each on 16 vCPUs (AMD EPYC, Intel Xeon).", "r²SCAN+rVV10 relaxation of a molecule in our DFT code, with the learned potential PET-MAD choosing the steps, 3 runs (3 to 29 atoms): 33 to 152 s each on 8 vCPUs (AMD EPYC, Intel Xeon).", "r²SCAN+rVV10 single point of a molecule in our DFT code, with a search for lower electronic states, 3 runs (3 to 29 atoms): 23 to 56 s each on 8 vCPUs (AMD EPYC, Intel Xeon).", "search for the step's paths with the learned potential PET-MAD and D3(BJ) (181 atoms): 9,129 s on 16 vCPUs (AMD EPYC).", "r²SCAN+rVV10 search for saddles and their ends in our DFT code, with the learned potential PET-MAD choosing the steps, 2 runs (181 atoms): 2,182 to 12,429 s each on 16 vCPUs (AMD EPYC, Intel Xeon).", "rev-vdW-DF2 single point of a molecule in our DFT code, with a search for lower electronic states, 2 runs (3 to 9 atoms): 13 to 27 s each on 8 vCPUs (AMD EPYC, Intel Xeon).", "RPBE single point of a molecule in our DFT code, with a search for lower electronic states, 2 runs (3 to 9 atoms): 11 to 17 s each on 8 vCPUs (AMD EPYC, Intel Xeon).", "HSE06-D3(BJ) single point of a molecule in our DFT code, with a search for lower electronic states, 2 runs (3 to 9 atoms): 11 to 19 s each on 8 vCPUs (AMD EPYC, Intel Xeon).", "rev-vdW-DF2 single point in our DFT code, with a search for lower electronic states (178 atoms): 55 s on 16 vCPUs (AMD EPYC).", "RPBE single point in our DFT code, with a search for lower electronic states (178 atoms): 34 s on 16 vCPUs (AMD EPYC).", "HSE06-D3(BJ) single point in our DFT code, with a search for lower electronic states (178 atoms): 20 s on one H100.", "rev-vdW-DF2 single points on 5 structures in our DFT code, with a search for lower electronic states (181 atoms): 326 s on 16 vCPUs (AMD EPYC).", "RPBE single points on 5 structures in our DFT code, with a search for lower electronic states (181 atoms): 574 s on 16 vCPUs (Intel Xeon).", "HSE06-D3(BJ) single points on 5 structures in our DFT code, with a search for lower electronic states (181 atoms): 78 s on one H100.", "r²SCAN+rVV10 force constants by finite differences in our DFT code, 6 runs (172 to 181 atoms): 523 to 3,439 s each on 16 vCPUs (AMD EPYC, Intel Xeon).", "r²SCAN+rVV10 force constants by finite differences in our DFT code, 2 runs (3 to 9 atoms): 62 to 320 s each on 8 vCPUs (AMD EPYC, Intel Xeon).", "single points of a molecule or a capped cluster in HSE06-D3(BJ), ωB97M-V, r²SCAN+rVV10, in a triple-zeta basis, in our DFT code, 8 runs (3 to 20 atoms): 3 to 72 s each on 8 vCPUs (AMD EPYC, AMD EPYC 9755, Intel Xeon).", "CCSD(T) of a molecule or a capped cluster in a triple-zeta basis, with MP2 in a quadruple-zeta one, in our DFT code, 5 runs (17 to 20 atoms): 52 to 1,265 s each on 16 vCPUs (Intel Xeon).", "CCSD(T) of a molecule or a capped cluster in a triple-zeta basis, with MP2 in a quadruple-zeta one, in our DFT code, 3 runs (3 to 11 atoms): 4 to 68 s each on 8 vCPUs (AMD EPYC, Intel Xeon)."]}